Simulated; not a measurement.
{"material": "amorphous Mg₅₄Ti₂₁Fe₁₈Ni₇", "nominal_atomic_percent": {"Fe": 18.0, "Mg": 54.0, "Ni": 7.0, "Ti": 21.0}, "how_its_cells_were_made": "The learned potential PET-OMat-S 1.0 cooled 6 melts of about 100 atoms (starting temperature 1500 to 1600 K) at 16 to 18 K/ps, with its pressure corrected to DFT's, to 45% of their starting temperature, and then to 300 K in a few ps. VASP, in r²SCAN at one k-point, with collinear spin from a ferromagnetic start, then relaxed each glass's atoms and volume at 0 K. So fast a quench leaves more disorder than a real glass has, and the composition may really crystallise or unmix.", "caution": "Some of these results are doubtful; see the notes after them.", "cell": "Number 2 of 6. One cell's values scatter about the glass's.", "atoms_in_the_cell": {"Fe": 18, "Mg": 54, "Ni": 7, "Ti": 21}, "structure": {"method": "A learned potential's quench, relaxed in r²SCAN by VASP.", "cubic_cell_side_angstrom": 12.227, "positions_angstrom": {"Fe": [[0.0, 8.54, 11.69], [4.82, 6.92, 0.01], [0.7, 11.24, 8.67], [8.56, 9.28, 10.45], [11.73, 0.05, 10.64], [3.25, 8.42, 10.95], [7.28, 10.33, 0.17], [2.41, 0.64, 8.07], [1.84, 0.49, 10.55], [9.13, 10.25, 8.33], [6.41, 6.78, 2.07], [1.13, 7.79, 6.62], [11.52, 7.43, 9.12], [2.42, 9.87, 2.3], [0.12, 9.13, 2.22], [5.22, 9.47, 11.61], [5.58, 10.9, 1.84], [1.47, 10.36, 10.79]], "Mg": [[2.67, 3.04, 9.57], [10.0, 2.28, 1.9], [6.89, 9.36, 6.73], [3.7, 5.91, 2.73], [3.41, 1.79, 0.16], [10.89, 11.69, 2.85], [7.27, 5.33, 11.93], [0.82, 5.24, 4.9], [5.43, 7.66, 4.58], [7.72, 0.06, 7.05], [0.21, 0.29, 6.25], [0.11, 2.3, 3.9], [7.63, 2.39, 0.18], [6.33, 7.49, 9.74], [9.96, 2.19, 10.55], [8.11, 12.12, 1.77], [0.55, 4.87, 1.8], [3.67, 6.03, 9.56], [10.15, 4.72, 0.23], [7.44, 2.37, 3.49], [3.31, 5.9, 6.27], [11.29, 3.41, 6.65], [10.59, 4.82, 9.2], [4.76, 3.57, 4.84], [7.14, 5.19, 4.17], [5.51, 3.94, 1.63], [6.47, 10.63, 9.48], [5.27, 3.47, 10.69], [2.26, 7.99, 4.12], [4.87, 11.76, 7.21], [11.42, 7.59, 4.48], [4.23, 10.46, 4.28], [1.02, 5.37, 8.21], [0.39, 1.5, 0.75], [3.19, 0.83, 5.27], [9.1, 5.13, 6.56], [1.96, 3.02, 6.59], [4.15, 8.4, 7.64], [10.17, 4.66, 3.73], [6.19, 5.89, 7.06], [2.03, 0.13, 2.72], [9.58, 10.45, 5.33], [7.09, 1.51, 9.4], [9.04, 7.59, 8.13], [9.69, 1.39, 5.26], [2.73, 3.04, 2.83], [8.62, 7.66, 5.03], [6.92, 11.59, 4.38], [7.72, 4.37, 9.15], [4.78, 2.49, 7.69], [0.56, 10.24, 4.53], [2.93, 4.91, 12.21], [5.75, 0.16, 11.74], [0.39, 3.55, 11.1]], "Ni": [[9.87, 9.0, 2.98], [9.21, 2.39, 7.88], [10.35, 0.13, 0.37], [11.28, 6.49, 6.93], [5.82, 1.32, 5.44], [4.2, 0.86, 9.76], [8.16, 4.35, 1.95]], "Ti": [[9.81, 9.75, 0.63], [11.03, 9.83, 10.0], [3.3, 10.87, 0.26], [7.28, 8.08, 0.15], [5.02, 0.88, 2.71], [2.15, 10.34, 6.92], [11.55, 9.4, 7.25], [1.48, 8.44, 9.06], [9.76, 7.29, 11.05], [10.23, 0.1, 8.32], [11.18, 7.35, 1.29], [0.48, 6.41, 11.02], [7.34, 2.87, 6.42], [0.2, 1.67, 8.85], [1.98, 8.03, 0.77], [8.89, 11.68, 10.83], [4.64, 8.62, 1.77], [3.43, 10.68, 9.55], [0.35, 10.8, 0.53], [8.75, 6.74, 2.13], [7.39, 9.26, 2.7]]}}, "density": {"method": "The volume that VASP's r²SCAN gave after the learned potential's quench.", "known_error": "Against 31 measured amorphous metals it was 3% high on average, and its root-mean-square error in a change was 9%.", "g_per_cm3": 3.39}, "notes_on_the_results": {"caution": ["Some or all of this alloy's cells have partly unmixed, into domains about as wide as a cell. So the values can depend on the cell's size, and needn't be a uniform glass's."]}}